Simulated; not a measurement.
{"formula": "NaPtRhO4", "space_group": "Imma", "property": "band gap", "method": {"name": "HSE06, without phonons or spin–orbit coupling, but for the values that name the coupling", "program": "dft", "known_error": "In our tests on 13 compounds of Ru, Rh or Os without moments, to which it gave under 2.3 eV, HSE06's gap was always wider than the measured one, by 0.35 eV on average."}, "notes": ["If this gap lies between the filled and the empty d levels of Pt and Rh, excitations within that shell can absorb light far below it.", "The change that spin–orbit coupling makes to the gap is from HSE06 made self-consistent with it.", "Coordinates of k are in the reciprocal axes of the conventional cell."], "values": {"band_gap_eV": 2.84, "gap_type": "indirect", "valence_top_at": "zone-boundary point k = (0, 0.5, 0.5)", "conduction_bottom_at": "zone-boundary point k = (0, 0, 1)", "least_direct_gap_eV": 2.88, "least_direct_gap_at": "zone-boundary point k = (0, 0, 1)", "band_gap_with_spin_orbit_eV": 2.9, "gap_type_with_spin_orbit": "direct, or nearly so", "least_direct_gap_with_spin_orbit_eV": 2.9}, "structure": {"cell": {"a": 6.235, "b": 6.266, "c": 8.839}, "sites": [["Na", "4e", 0, 0.25, 0.6274], ["Pt", "4a", 0, 0, 0], ["Rh", "4c", 0.25, 0.25, 0.25], ["O", "8h", 0, 0.0389, 0.2286], ["O", "8i", 0.2079, 0.25, 0.0188]], "relaxed_in": "r²SCAN", "starting_structure": "a calculated one from the Alexandria database"}, "ground_state": {"method": "r²SCAN", "program": "dft", "energy_above_hull_meV_per_atom": 2, "band_gap_eV": 1.46, "band_gap_with_spin_orbit_eV": 1.5, "magnetic_order": "none"}, "run_times": {"this_property": ["HSE06 single point with band energies, 2 runs (14 atoms): 15 s (108 k-points, bands at 6 k-points) and 21 s (3×3×3 k-mesh, bands at 3 k-points) on 16 vCPUs.", "HSE06+SOC single point with band energies (14 atoms, 3×3×3 k-mesh, bands at 3 k-points): 2.5 min on 16 vCPUs (Intel Xeon).", "Together these used 49 vCPU-minutes."]}}